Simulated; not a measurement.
{"formula": "MgCr3VS8", "space_group": "R3m", "property": "band gap", "method": {"name": "HSE06, without phonons or spin–orbit coupling", "program": "dft", "known_error": "In our tests on 44 magnetic insulators of 3d metals, HSE06 missed the measured gap, mostly an edge of absorption, by 0.7 eV on average, and was usually too wide."}, "notes": ["The least direct gap is taken within one spin.", "HSE06's band edges were sought on its k-mesh, at points where the ground state's bands lie at or near their edges, and where its own levels pointed to a narrower gap. So a place that symmetry doesn't fix is usually taken from those bands, and is only rough.", "HSE06 can open a false gap in a magnetic chalcogenide, pnictide or intermetallic compound of V, Cr, Fe, Co or Ni that is really a metal, or make a real gap far too wide: in one of our tests three times the measured one.", "Coordinates of k are in the reciprocal axes of the conventional cell.", "The remaining notes are on the crystal's structure and ground state.", "r²SCAN can choose the wrong magnetic order, or give one to a crystal that really has none."], "values": {"band_gap_eV": 0.81, "gap_type": "indirect", "valence_top_at": "Γ", "conduction_bottom_at": "zone-boundary point k = (0, 0, 1.5)", "least_direct_gap_eV": 1.13, "least_direct_gap_at": "near k = (0, 0, 1)"}, "structure": {"cell": {"a": 7.093, "c": 16.828}, "sites": [["Mg", "3a", 0, 0, 0], ["Cr", "9b", 0.1622, 0.8378, 0.4538], ["V", "3a", 0, 0, 0.5966], ["S", "3a", 0, 0, 0.3766], ["S", "3a", 0, 0, 0.8594], ["S", "9b", 0.1464, 0.8536, 0.7053], ["S", "9b", 0.1724, 0.8276, 0.2025]], "relaxed_in": "r²SCAN", "starting_structure": "a calculated one from the Materials Project"}, "ground_state": {"method": "r²SCAN", "program": "dft", "energy_above_hull_meV_per_atom": 42, "band_gap_eV": 0.68, "magnetic_order": "ferromagnetic"}, "notes_on_the_results": {"notes": ["Both edges belong to the majority spin."]}, "run_times": {"this_property": ["HSE06 single point with band energies (13 atoms, 3×3×3 k-mesh, bands at 8 k-points, spin-polarised): 66 s on 16 vCPUs (AMD EPYC).", "PBEsol+U single point, 6 runs (13 atoms, 16 k-points, spin-polarised): 11 to 18 s each on 4 vCPUs (AMD EPYC), summing to 81 s.", "PBEsol+U search for the lowest filling of the orbitals (13 atoms, 16 k-points, spin-polarised, light settings): 35 s on 4 vCPUs (AMD EPYC).", "HSE06 single point with band energies (13 atoms, 3×3×3 k-mesh, bands at 8 k-points, spin-polarised): 2.6 min on 16 vCPUs (AMD EPYC).", "Together these used 66 vCPU-minutes."]}}